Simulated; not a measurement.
{"formula": "ScPO4", "space_group": "I4_1/amd", "property": "the optical frequencies, with the atoms that move in each", "method": {"name": "lattice dynamics at Γ, starting from the crystal as relaxed in revTPSS", "program": "VASP 6.6.1", "run_in": "revTPSS", "as_run": ["VASP calculated the vibrations at Γ from displacements in revTPSS, for the relaxed crystal."], "in_general": "The harmonic frequencies at the zone centre of the primitive cell are calculated in the ground state's own method and magnetic order, for a metal or an insulator. They leave out the longitudinal shift, anharmonicity and the rest of the zone, so they can't show that a crystal is stable. Against 15 or more crystals' measurements, r²SCAN's and HSE06's highest frequency was typically 2 or 3% off, more if soft. Our DFT code gives the force constants, or VASP the forces on displaced atoms, from which our own scripts take them. The scripts impose the crystal's symmetry and the acoustic sum rule, and find the modes."}, "notes": ["VASP calculated the vibrations at Γ from displacements in revTPSS, for the relaxed crystal."], "values": {"lowest_optical_vibration_at_Γ_in_cm⁻¹": 117, "highest_vibration_at_Γ_without_the_longitudinal_shift_in_cm⁻¹": 1060}, "structure": {"origin_choice": 2, "cell": {"a": 6.618, "c": 5.798}, "sites": [["Sc", "4a", 0, 0.75, 0.125], ["P", "4b", 0, 0.25, 0.375], ["O", "16h", 0, 0.0698, 0.2055]], "relaxed_in": "revTPSS", "starting_structure": "a measured one from the Crystallography Open Database"}, "notes_on_the_results": {"notes": ["Optical vibrations at Γ in cm⁻¹, each with the element that has the largest share of its kinetic energy: 117 (100% O), 177 (×2, 85% O), 230 (×2, 50% Sc), 240 (83% Sc), 253 (100% O), 270 (×2, 63% Sc), 306 (100% O), 320 (×2, 47% O), 328 (60% Sc), 340 (61% O), 350 (×2, 94% O), 411 (100% O), 459 (100% O), 482 (×2, 69% O), 546 (100% O), 565 (×2, 76% O), 622 (58% O), 641 (69% O), 968 (×2, 59% O), 973 (100% O), 993 (100% O), 1012 (×2, 60% O), 1052 (56% O), 1060 (63% O). In a polar crystal these are the transverse frequencies.", "Each element's frequency in cm⁻¹, if one of its atoms moved in every primitive cell, all in step, with the other atoms held, as a root mean square over sites and directions: Sc 277, P 716 and O 590. The root mean square of all the frequencies at Γ, with the three acoustic ones as zero, is 574 cm⁻¹."]}, "run_times": {"this_calculation": ["VASP, revTPSS forces in one displaced cell for Γ phonons, 8 runs (12 atoms, 4×4×4 k-mesh): 72 s to 1.9 min each on 16 vCPUs (AMD EPYC), summing to 13 min."]}}